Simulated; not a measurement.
{"formula": "InVO4", "space_group": "Cmcm", "property": "the elastic constants, and the bulk, shear and Young's moduli", "method": {"name": "small strains, starting from the crystal as relaxed in rVV10", "program": "VASP 6.6.1", "run_in": "rVV10", "as_run": ["VASP strained the relaxed crystal, in rVV10."], "by_quantity": ["bulk modulus: rVV10, Hill's mean"], "in_general": "The cell is strained slightly along each independent direction, its atoms are relaxed, and the elastic constants are read from the stresses, in the ground state's own method and magnetic order. The moduli are Hill's means for a dense polycrystal at 0 K. They say how a perfect crystal gives at first, and nothing of when it yields or breaks. Our DFT code, VASP or ABINIT gives the forces and stresses, and our own scripts fit the constants to them. Outside our DFT code they also relax the atoms, and they correct VASP's stress for its cutoff."}, "notes": ["VASP strained the relaxed crystal, in rVV10."], "structure": {"cell": {"a": 5.823, "b": 8.588, "c": 6.72}, "sites": [["In", "4a", 0, 0, 0], ["V", "4c", 0, 0.3617, 0.25], ["O", "8f", 0, 0.2504, 0.044], ["O", "8g", 0.2438, 0.978, 0.25]], "relaxed_in": "rVV10", "starting_structure": "a measured one from the Crystallography Open Database"}, "values": {"bulk_modulus_in_GPa": 78, "shear_modulus_in_GPa": 40, "Young's_modulus_in_GPa": 103}, "notes_on_the_results": {"notes": ["Elastic constants in GPa (atoms relaxed under strains of about 1%, x along a and y in the plane of a and b): C₁₁ = 192, C₁₂ = 61.1, C₁₃ = 68.9, C₂₂ = 90.4, C₂₃ = 36.9, C₃₃ = 137, C₄₄ = 43.1, C₅₅ = 46.4, C₆₆ = 32.5.", "A polycrystal, by Hill's mean: bulk modulus 77.5 GPa, shear modulus 40.1 GPa, Young's modulus 103 GPa, Poisson's ratio 0.28."]}, "run_times": {"this_calculation": ["The learned potential PET-OMat, finite-difference Hessian to precondition DFT's relaxation, 7 runs (12 atoms): 10 to 15 s each on 4 vCPUs (Intel Xeon), summing to 89 s.", "VASP, rVV10 relaxation in a fixed cell for the elastic constants, 7 runs (12 atoms, 128 k-points): from 96 s (1 step) to 5.1 min (4 steps) on 16 vCPUs, summing to 30 min.", "Together these used 8.0 vCPU-hours."]}}